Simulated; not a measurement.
{"formula": "C3H9Cl4SSb", "space_group": "C2/c", "property": "band gap", "method": {"name": "HSE06, without phonons or spin–orbit coupling, but for the values that name the coupling", "program": "dft", "known_error": "In our tests on 150 semiconductors to which it gave 1 to 4 eV, HSE06 missed the measured gap by 0.3 eV on average, and was up to about 1 eV too narrow in ionic ones."}, "notes": ["The change that spin–orbit coupling makes to the gap is from HSE06 made self-consistent with it.", "HSE06's band edges weren't searched for again with the coupling, so its gap with that may really be narrower.", "In our tests on 16 gaps under 4 eV, HSE06 with the coupling was 0.2 eV narrower than measured on average, and it can be 1 eV narrower in an ionic crystal."], "caution": "The crystal's structure or ground state is in some doubt; see the notes after the results.", "values": {"band_gap_eV": 3.79, "gap_type": "direct", "valence_top_at": "Γ", "conduction_bottom_at": "Γ", "least_direct_gap_eV": 3.79, "band_gap_with_spin_orbit_eV": 3.64, "least_direct_gap_with_spin_orbit_eV": 3.64}, "structure": {"cell": {"a": 12.961, "b": 13.059, "c": 12.114, "beta": 91.28}, "sites": [["Sb", "8f", 0.0419, 0.2142, 0.9286], ["C", "8f", 0.1594, 0.4313, 0.2064], ["C", "8f", 0.1833, 0.0684, 0.2383], ["C", "8f", 0.2341, 0.4383, 0.5473], ["H", "8f", 0.1082, 0.4948, 0.2245], ["H", "8f", 0.1184, 0.1115, 0.2701], ["H", "8f", 0.1269, 0.3822, 0.1419], ["H", "8f", 0.1576, 0.0236, 0.1668], ["H", "8f", 0.1776, 0.3861, 0.2798], ["H", "8f", 0.1783, 0.3839, 0.5787], ["H", "8f", 0.1983, 0.488, 0.4851], ["H", "8f", 0.1982, 0.0998, 0.4849], ["H", "8f", 0.2475, 0.1186, 0.2189], ["S", "8f", 0.2216, 0.0205, 0.8438], ["Cl", "4a", 0, 0, 0], ["Cl", "4c", 0.25, 0.25, 0], ["Cl", "8f", 0.0356, 0.2514, 0.3968], ["Cl", "8f", 0.045, 0.3982, 0.8945], ["Cl", "8f", 0.1292, 0.2051, 0.6755]], "relaxed_in": "r²SCAN+rVV10", "starting_structure": "a measured one from the Crystallography Open Database"}, "ground_state": {"method": "r²SCAN+rVV10", "program": "dft", "energy_above_hull_meV_per_atom": 0, "band_gap_eV": 3.26, "band_gap_with_spin_orbit_eV": 3.11, "magnetic_order": "none"}, "notes_on_the_results": {"notes": ["The remaining notes are on the crystal's structure and ground state.", "The ground state's band edges weren't searched for again with spin–orbit coupling, so its gap with that may be too wide."]}, "run_times": {"this_property": ["HSE06 single point with band energies (72 atoms, 4 k-points, bands at 3 k-points): 22 s on 32 vCPUs (AMD EPYC).", "HSE06 single point (72 atoms, 4 k-points): 16 s on 32 vCPUs (AMD EPYC).", "HSE06+SOC single point (72 atoms, 4 k-points): 72 s on 32 vCPUs (AMD EPYC).", "Together these used 59 vCPU-minutes."]}}